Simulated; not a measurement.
{"material": "amorphous SiO₂/largely crystalline HfO₂ with an oxide layer of 75% Te and 25% Zr", "family": "dipole layers between amorphous silica and largely crystalline hafnia", "design": {"dopant": "Te", "codopant": "Zr", "share": 25}, "added_cations_1e14_per_cm2": {"Te": 5.44, "Zr": 1.81}, "method": "Learned potentials made this structure. NEP89 quenched the two films, and PET-MAD relaxed them, and then, with every mass set to 25 u, melted the middle of the stack at 5000 K, held it at 3200 K for 4.5 ps, cooled it to 1400 K in 9 ps and then to 100 K, and relaxed it. r²SCAN at 500 eV (PAW, Γ point, dipole correction) then relaxed it for up to 12 steps, towards 0.12 eV/Å. Atoms tagged 0 stayed where the potentials put them, and those tagged 2 moved as one body. The undoped stacks' and crystalline oxides' values were calculated beforehand in the DFT code, with the same PAW files. A threshold shift is the vacuum step of a blank, which is the same stack with a layer of HfO₂, less this stack's.", "check_against_measurements": "This method missed its check: for six elements, differences between mean shifts were 0.32 V off, where 0.25 was allowed and predicting no change gives 0.44. That supports a large change's direction, and not its size. The other quantities are unchecked. No measured shift was compared for Te. No measured shift was compared for Zr.", "limits": "There is no silicon channel, gate metal or fixed charge, and the layer was put at the interface by hand. The potentials have no explicit long-range electrostatics. PET-MAD's energies favour large dipoles more than r²SCAN's do, so it probably exaggerates differences between layers. The slab's free faces can set its gap. The melt's height is fixed by an assumed volume for each oxide, which the added thickness mostly repeats.", "note": "This is one small glass. Its step scatters from glass to glass by 0.6 to 1.2 V, depending on the layer, so only the mean of many is a prediction. A state's shares are as the DFT code divides it among the atoms, and another division would give other shares.", "zero_of_the_shifts": "The blank only adds HfO₂ to HfO₂, which should shift nothing, yet its vacuum step lies 0.26 ± 0.05 V from that of the stack with no layer, for an unknown cause. So the zero of these shifts is unsure by about that much, and those from the blank were mostly more negative than the measured ones.", "threshold_shift_of_all_cells_V": {"mean": -0.697, "standard_error": 0.067, "cells": 126, "mean_from_the_stack_with_no_layer": -0.439}, "r2SCAN": {"vacuum_step_hafnia_less_silica_eV": -1.054, "slab_gap_eV": 3.39, "highest_filled_state_shares": {"O": 0.78, "Si": 0.0, "Hf": 0.01, "Te": 0.2, "Zr": 0.01}, "lowest_empty_state_shares": {"O": 0.44, "Si": 0.0, "Hf": 0.05, "Te": 0.48, "Zr": 0.02}, "threshold_shift_V": -0.361, "largest_force_left_eV_per_angstrom": 0.101, "dopants": {"Te": {"effective_coordination_number": 3.07, "oxygen_bond_angstrom": 1.898, "share_of_its_oxygens_on_Si": 0.0, "share_of_its_oxygens_on_Hf": 0.44}, "Zr": {"effective_coordination_number": 5.21, "oxygen_bond_angstrom": 2.079, "share_of_its_oxygens_on_Si": 0.17, "share_of_its_oxygens_on_Hf": 0.33}}, "Si_O_Si_bridges": 47, "oxygens_on_one_Si": 2, "O_O_bonds": 0}, "structure_from_the_learned_potentials": {"cell_angstrom": [10.5, 10.5, 30.0], "elements": "O O O O O Si Si O Si Si Si O Si Si O O O Si O Si Si O O Si Si Si O O O O O Si O O O O O O O O Si O O O Si O O O O O O O O Si O O O Si Si O Si Si Si O Si O Si O O O O O Hf O O O Hf O Hf O O O O O O O Hf O O O Hf Hf O O O O Hf O O O O O O Hf Hf O Hf O Hf O O Hf O O Hf Hf O O Hf O Hf O Hf O Hf O Hf O O Hf O Hf O O Hf O O O O O O O Hf Hf O O Te Te Te O Te O O O O O O O Zr O O Te O O O O Zr Te", "tags": "101011000000111100101101001100010011001110100001010111001011010010110110211222221212112212212221212111111112222111222112211211122212121221211211111111111111111111111111", "positions_angstrom": [[9.95, 7.525, 10.85], [6.463, 9.793, 5.345], [8.371, 6.032, 12.298], [7.145, 3.904, 5.726], [5.922, 5.097, 12.633], [9.284, 0.832, 9.086], [5.062, 9.721, 6.183], [4.737, 3.018, 6.269], [2.286, 0.317, 6.262], [1.471, 7.931, 7.531], [6.609, 5.971, 8.618], [3.157, 4.156, 7.999], [2.113, 5.859, 11.762], [9.705, 6.0, 11.378], [1.205, 8.146, 9.092], [4.422, 3.022, 13.385], [5.326, 6.929, 8.243], [5.747, 4.28, 6.46], [2.376, 7.36, 12.257], [3.699, 2.698, 7.459], [0.298, 8.786, 10.253], [4.854, 3.595, 10.829], [3.79, 0.089, 5.626], [4.614, 4.17, 12.333], [8.681, 3.822, 6.294], [6.807, 9.943, 8.612], [9.802, 10.001, 9.858], [4.082, 8.702, 10.815], [4.597, 8.189, 6.073], [6.177, 4.528, 8.011], [0.676, 4.201, 8.638], [4.021, 2.316, 10.248], [8.748, 3.639, 7.913], [8.982, 10.395, 5.406], [0.56, 5.5, 12.144], [6.774, 5.876, 10.2], [1.889, 9.407, 6.974], [8.011, 6.479, 7.897], [9.704, 2.224, 9.843], [7.648, 0.775, 9.052], [2.153, 4.234, 9.264], [4.516, 2.015, 8.677], [0.664, 9.442, 17.064], [9.978, 0.842, 7.622], [9.97, 1.032, 6.006], [5.452, 10.163, 7.722], [8.366, 7.775, 5.583], [2.47, 2.88, 10.131], [2.732, 6.909, 7.279], [1.397, 9.461, 11.229], [0.962, 0.732, 5.398], [3.287, 9.784, 13.013], [4.088, 1.169, 11.391], [2.778, 8.851, 11.804], [9.45, 2.54, 5.647], [2.49, 1.681, 7.136], [6.204, 7.586, 12.063], [7.912, 9.303, 5.924], [5.654, 8.859, 11.243], [6.537, 9.045, 9.907], [9.066, 6.73, 6.638], [6.834, 6.134, 11.79], [4.341, 6.862, 6.934], [4.889, 5.607, 6.029], [4.509, 0.371, 12.813], [9.337, 5.275, 5.956], [9.732, 3.727, 9.184], [5.84, 10.09, 12.271], [0.046, 7.358, 6.968], [2.302, 5.575, 10.164], [9.351, 4.858, 10.27], [7.828, 9.237, 7.558], [9.58, 9.432, 23.115], [1.529, 5.885, 20.789], [4.01, 4.094, 19.013], [0.192, 0.682, 22.836], [6.911, 7.682, 24.206], [5.76, 2.432, 24.645], [4.32, 2.43, 23.126], [2.952, 9.424, 24.588], [0.754, 1.158, 13.354], [0.508, 5.932, 24.651], [0.127, 2.43, 17.09], [5.76, 5.935, 24.645], [6.753, 5.96, 20.725], [9.302, 2.434, 20.979], [6.912, 4.183, 24.211], [2.95, 5.927, 24.599], [4.297, 0.583, 19.097], [0.193, 4.18, 22.839], [9.577, 2.432, 23.118], [2.631, 7.635, 20.567], [2.915, 0.68, 22.64], [5.44, 4.18, 22.83], [2.951, 2.422, 24.604], [4.092, 9.43, 21.009], [9.578, 5.932, 23.114], [4.077, 2.405, 20.953], [0.508, 2.429, 24.655], [6.499, 4.2, 18.914], [1.553, 9.473, 20.792], [1.714, 0.446, 18.734], [1.263, 4.302, 18.844], [5.318, 2.498, 19.192], [0.051, 5.936, 19.221], [9.258, 8.013, 15.142], [0.139, 9.418, 19.344], [5.442, 7.678, 22.82], [4.323, 5.928, 23.125], [2.918, 7.668, 22.64], [8.199, 2.436, 24.583], [7.893, 7.67, 20.503], [6.686, 7.523, 18.712], [4.048, 5.877, 20.924], [1.66, 7.677, 24.225], [1.658, 4.177, 24.231], [8.168, 4.182, 22.626], [5.68, 9.602, 17.13], [5.262, 5.865, 19.198], [8.168, 0.686, 22.626], [6.909, 0.683, 24.209], [9.297, 6.028, 20.887], [2.846, 0.649, 20.557], [8.199, 9.433, 24.576], [2.637, 4.174, 20.48], [1.56, 2.351, 20.523], [8.076, 0.732, 20.486], [2.915, 4.17, 22.647], [0.509, 9.43, 24.652], [4.325, 9.428, 23.117], [9.263, 4.142, 19.111], [1.66, 0.678, 24.227], [4.811, 0.834, 14.328], [0.196, 7.683, 22.831], [7.84, 4.18, 20.507], [5.76, 9.432, 24.639], [8.2, 5.936, 24.578], [9.201, 7.938, 18.96], [8.17, 7.68, 22.624], [5.17, 1.936, 17.026], [8.502, 9.74, 16.796], [5.438, 0.682, 22.824], [0.04, 2.573, 19.18], [5.333, 9.274, 19.193], [8.635, 0.68, 14.408], [9.322, 9.439, 20.993], [0.551, 3.93, 16.036], [9.635, 1.938, 13.295], [2.5, 10.114, 17.175], [9.89, 3.416, 14.566], [9.835, 9.784, 15.38], [6.827, 9.492, 20.51], [4.082, 7.73, 19.155], [2.279, 3.584, 15.391], [3.236, 5.01, 12.503], [6.942, 0.981, 18.604], [2.528, 1.044, 16.049], [9.602, 0.708, 19.119], [4.034, 2.492, 15.276], [7.037, 6.327, 15.969], [5.287, 4.104, 15.63], [5.234, 5.957, 15.553], [4.576, 6.176, 17.26], [6.77, 2.366, 20.664], [1.243, 7.656, 19.035], [9.732, 6.112, 17.321], [8.361, 7.419, 17.007], [6.659, 0.653, 16.719]]}, "structure_after_r2SCAN": {"cell_angstrom": [10.5, 10.5, 30.0], "elements": "O O O O O Si Si O Si Si Si O Si Si O O O Si O Si Si O O Si Si Si O O O O O Si O O O O O O O O Si O O O Si O O O O O O O O Si O O O Si Si O Si Si Si O Si O Si O O O O O Hf O O O Hf O Hf O O O O O O O Hf O O O Hf Hf O O O O Hf O O O O O O Hf Hf O Hf O Hf O O Hf O O Hf Hf O O Hf O Hf O Hf O Hf O Hf O O Hf O Hf O O Hf O O O O O O O Hf Hf O O Te Te Te O Te O O O O O O O Zr O O Te O O O O Zr Te", "tags": "101011000000111100101101001100010011001110100001010111001011010010110110211222221212112212212221212111111112222111222112211211122212121221211211111111111111111111111111", "positions_angstrom": [[9.996, 7.558, 10.87], [6.463, 9.793, 5.345], [8.412, 6.072, 12.296], [7.145, 3.904, 5.726], [5.998, 5.079, 12.607], [9.282, 0.841, 9.086], [5.062, 9.721, 6.183], [4.737, 3.018, 6.269], [2.286, 0.317, 6.262], [1.471, 7.931, 7.531], [6.609, 5.971, 8.618], [3.157, 4.156, 7.999], [2.142, 5.91, 11.739], [9.746, 6.028, 11.375], [1.211, 8.151, 9.089], [4.417, 3.084, 13.364], [5.326, 6.929, 8.243], [5.747, 4.28, 6.46], [2.337, 7.424, 12.225], [3.699, 2.698, 7.459], [0.325, 8.821, 10.249], [4.856, 3.632, 10.805], [3.79, 0.089, 5.626], [4.647, 4.219, 12.31], [8.681, 3.822, 6.294], [6.807, 9.943, 8.612], [9.801, 10.01, 9.853], [4.1, 8.715, 10.806], [4.597, 8.189, 6.073], [6.177, 4.528, 8.011], [0.676, 4.201, 8.638], [4.03, 2.341, 10.245], [8.748, 3.639, 7.913], [8.982, 10.395, 5.406], [0.599, 5.512, 12.133], [6.806, 5.885, 10.192], [1.889, 9.407, 6.974], [8.011, 6.479, 7.897], [9.694, 2.237, 9.844], [7.644, 0.778, 9.051], [2.154, 4.242, 9.264], [4.516, 2.015, 8.677], [0.924, 9.518, 17.045], [9.978, 0.842, 7.622], [9.97, 1.032, 6.006], [5.452, 10.163, 7.722], [8.366, 7.775, 5.583], [2.477, 2.897, 10.138], [2.732, 6.909, 7.279], [1.443, 9.532, 11.176], [0.962, 0.732, 5.398], [3.326, 9.822, 13.004], [4.133, 1.197, 11.381], [2.798, 8.903, 11.785], [9.45, 2.54, 5.647], [2.49, 1.681, 7.136], [6.212, 7.581, 12.057], [7.912, 9.303, 5.924], [5.672, 8.856, 11.232], [6.553, 9.027, 9.895], [9.066, 6.73, 6.638], [6.878, 6.147, 11.778], [4.341, 6.862, 6.934], [4.889, 5.607, 6.029], [4.561, 0.4, 12.795], [9.337, 5.275, 5.956], [9.731, 3.739, 9.186], [5.872, 10.098, 12.236], [0.046, 7.358, 6.968], [2.311, 5.595, 10.144], [9.373, 4.885, 10.268], [7.828, 9.237, 7.558], [9.899, 9.546, 23.105], [1.847, 5.996, 20.779], [4.321, 4.205, 19.006], [0.512, 0.796, 22.826], [7.23, 7.796, 24.196], [6.079, 2.546, 24.636], [4.64, 2.544, 23.116], [3.271, 9.538, 24.578], [0.74, 1.219, 12.964], [0.827, 6.046, 24.642], [0.376, 2.528, 17.095], [6.08, 6.049, 24.636], [7.07, 6.083, 20.706], [9.62, 2.559, 20.964], [7.231, 4.297, 24.202], [3.27, 6.041, 24.59], [4.643, 0.693, 19.12], [0.512, 4.294, 22.829], [9.896, 2.546, 23.108], [2.954, 7.745, 20.56], [3.234, 0.794, 22.631], [5.759, 4.294, 22.82], [3.271, 2.536, 24.594], [4.414, 9.516, 20.99], [9.898, 6.046, 23.104], [4.39, 2.523, 20.948], [0.827, 2.543, 24.645], [6.813, 4.308, 18.913], [1.866, 9.587, 20.802], [2.072, 0.478, 18.703], [1.57, 4.407, 18.846], [5.627, 2.615, 19.198], [0.379, 6.046, 19.217], [9.555, 8.179, 15.138], [0.455, 9.523, 19.351], [5.761, 7.792, 22.81], [4.642, 6.042, 23.115], [3.237, 7.782, 22.63], [8.518, 2.55, 24.574], [8.217, 7.788, 20.494], [6.997, 7.64, 18.692], [4.367, 5.993, 20.912], [1.979, 7.791, 24.215], [1.978, 4.291, 24.221], [8.487, 4.296, 22.617], [5.968, 9.748, 17.124], [5.58, 5.971, 19.188], [8.487, 0.8, 22.616], [7.228, 0.797, 24.199], [9.619, 6.156, 20.876], [3.17, 0.749, 20.548], [8.518, 9.547, 24.566], [2.952, 4.278, 20.473], [1.886, 2.436, 20.482], [8.394, 0.85, 20.478], [3.235, 4.284, 22.637], [0.828, 9.544, 24.643], [4.644, 9.542, 23.108], [9.569, 4.271, 19.1], [1.98, 0.792, 24.217], [4.927, 0.898, 14.28], [0.515, 7.797, 22.821], [8.151, 4.296, 20.502], [6.079, 9.546, 24.629], [8.519, 6.05, 24.568], [9.508, 8.062, 18.94], [8.489, 7.794, 22.614], [5.422, 2.049, 17.017], [8.757, 9.893, 16.793], [5.757, 0.796, 22.814], [0.34, 2.699, 19.182], [5.642, 9.368, 19.18], [8.776, 0.651, 14.292], [9.637, 9.541, 20.986], [0.734, 3.977, 15.974], [9.65, 1.996, 13.186], [2.751, 10.146, 17.119], [10.093, 3.318, 14.562], [10.065, 9.957, 15.378], [7.152, 9.621, 20.467], [4.384, 7.833, 19.117], [2.485, 3.648, 15.417], [3.318, 5.13, 12.474], [7.277, 1.156, 18.563], [2.761, 1.104, 16.034], [9.932, 0.817, 19.125], [4.234, 2.569, 15.277], [7.393, 6.344, 15.985], [5.567, 4.172, 15.52], [5.594, 6.022, 15.533], [4.93, 6.21, 17.229], [7.087, 2.474, 20.664], [1.564, 7.773, 19.033], [10.062, 6.247, 17.306], [8.68, 7.529, 16.998], [6.93, 0.798, 16.717]]}, "run_times": ["melt and quench of 2 cells with the learned potential PET-MAD, 64 runs (168 atoms): 2,189 to 7,628 s each on 4 vCPUs (AMD EPYC, Intel Xeon).", "r²SCAN relaxation, 128 runs (168 atoms): 124 to 956 s each on 16 vCPUs (AMD EPYC, Intel Xeon).", "HSE06 single point, 3 runs (168 atoms): 392 to 545 s each on 16 vCPUs (AMD EPYC)."]}